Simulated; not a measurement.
{"material": "amorphous SiO₂/largely crystalline HfO₂ with an oxide layer of 75% Ba and 25% Gd", "family": "dipole layers between amorphous silica and largely crystalline hafnia", "design": {"dopant": "Gd", "codopant": "Ba", "share": 75}, "added_cations_1e14_per_cm2": {"Ba": 5.44, "Gd": 1.81}, "method": "Learned potentials made this structure. NEP89 quenched the two films, and PET-MAD relaxed them, and then, with every mass set to 25 u, melted the middle of the stack at 5000 K, held it at 3200 K for 4.5 ps, cooled it to 1400 K in 9 ps and then to 100 K, and relaxed it. r²SCAN in VASP at 420 eV (PAW, Γ point, dipole correction) then relaxed it for up to 12 steps, towards 0.12 eV/Å. Atoms tagged 0 stayed where the potentials put them, and those tagged 2 moved as one body. A threshold shift is the vacuum step of a blank, which is the same stack with a layer of HfO₂, less this stack's. The learned potential is poor for open 4f shells, so it melted Y in place of Gd, and only the DFT relaxation tells the two apart. There Gd is trivalent, with its 4f electrons held in the core, so their levels are left out of the gap. Our DFT code has no PAW file of Eu, Gd or Yb with 4f in the core, so VASP calculated these cells. The undoped ones are our DFT code's.", "check_against_measurements": "This method missed its check: for six elements, differences between mean shifts were 0.32 V off, where 0.25 was allowed and predicting no change gives 0.44. That supports a large change's direction, and not its size. The other quantities are unchecked. No measured shift was compared for Ba. Measured with Gd alone, in other stacks: about −0.35 V from a cap of unknown dose, though +0.11 V without the gate's silicon overlayer (Caraveo-Frescas et al., Applied Physics Letters, 2012).", "limits": "There is no silicon channel, gate metal or fixed charge, and the layer was put at the interface by hand. The potentials have no explicit long-range electrostatics. PET-MAD's energies favour large dipoles more than r²SCAN's do, so it probably exaggerates differences between layers. The slab's free faces can set its gap. The melt's height is fixed by an assumed volume for each oxide, which the added thickness mostly repeats.", "note": "This is one small glass. Its step scatters from glass to glass by 0.6 to 1.2 V, depending on the layer, so only the mean of many is a prediction. A state's shares are of its weight inside VASP's PAW spheres, and another division would give other shares.", "zero_of_the_shifts": "The blank only adds HfO₂ to HfO₂, which should shift nothing, yet its vacuum step lies 0.26 ± 0.05 V from that of the stack with no layer, for an unknown cause. So the zero of these shifts is unsure by about that much, and those from the blank were mostly more negative than the measured ones.", "threshold_shift_of_all_cells_V": {"mean": -1.005, "standard_error": 0.079, "cells": 126, "mean_from_the_stack_with_no_layer": -0.74}, "r2SCAN": {"vacuum_step_hafnia_less_silica_eV": -1.439, "slab_gap_eV": 4.099, "highest_filled_state_shares": {"Si": 0.0, "O": 0.97, "Hf": 0.0, "Ba": 0.02, "Gd": 0.01}, "lowest_empty_state_shares": {"Si": 0.0, "O": 0.16, "Hf": 0.81, "Ba": 0.02, "Gd": 0.01}, "threshold_shift_V": -0.177, "largest_force_left_eV_per_angstrom": 0.146, "dopants": {"Ba": {"effective_coordination_number": 5.78, "oxygen_bond_angstrom": 2.739, "share_of_its_oxygens_on_Si": 0.68, "share_of_its_oxygens_on_Hf": 0.46}, "Gd": {"effective_coordination_number": 5.78, "oxygen_bond_angstrom": 2.302, "share_of_its_oxygens_on_Si": 0.67, "share_of_its_oxygens_on_Hf": 0.42}}, "Si_O_Si_bridges": 40, "oxygens_on_one_Si": 16, "O_O_bonds": 0}, "structure_from_the_learned_potentials": {"cell_angstrom": [10.5, 10.5, 30.0], "elements": "Si O Si O O O O O O Si O O O O Si Si O Si O Si O O O O Si O Si Si O O Si O O Si Si Si O O O Si O Si O O O Si Si Si Si O O O O O O O O O O O Si Si O O Si O O Si O O O O Hf O O O O O O O O O O O Hf Hf Hf O Hf O O O O O Hf Hf O O Hf O Hf O O O Hf O O O O Hf Hf O O Hf O O O O Hf Hf O O Hf Hf O O Hf O O Hf O O O Hf Hf O O O Hf O Hf O Hf O Ba Ba O Gd Ba O Ba Gd O O Ba O O O O Ba O", "tags": "11101010110010101110000110000110000010011010110111100110111000100001110011112122211211121222111221212222121122212221211121121112211112211221222211111111111111111", "positions_angstrom": [[7.493, 5.892, 11.973], [0.041, 0.819, 10.412], [10.076, 7.954, 11.52], [9.895, 1.526, 6.389], [8.72, 1.337, 12.145], [2.95, 8.216, 5.667], [8.753, 7.108, 11.991], [3.954, 6.67, 9.092], [2.819, 8.795, 10.245], [10.188, 0.583, 11.965], [7.539, 0.433, 5.621], [5.524, 9.154, 5.592], [3.903, 3.86, 15.887], [8.316, 4.594, 8.033], [3.875, 9.454, 11.329], [4.426, 3.384, 8.915], [7.829, 4.707, 13.0], [7.27, 4.294, 9.258], [1.984, 2.536, 10.627], [0.412, 2.685, 6.932], [1.203, 8.597, 7.578], [1.874, 0.763, 8.556], [1.94, 2.366, 6.516], [7.381, 5.451, 10.385], [6.045, 6.496, 17.016], [10.326, 4.081, 6.367], [7.068, 9.426, 6.062], [8.041, 10.284, 8.662], [0.317, 2.795, 8.561], [3.92, 9.119, 12.873], [4.619, 1.871, 11.584], [9.375, 7.399, 7.612], [2.1, 6.208, 7.161], [9.219, 7.242, 5.995], [4.06, 9.236, 6.322], [2.875, 1.327, 7.366], [3.939, 0.535, 11.025], [3.12, 4.274, 8.586], [8.546, 5.795, 5.67], [7.587, 1.573, 10.993], [5.171, 8.767, 10.454], [1.636, 7.568, 6.388], [6.382, 7.684, 15.941], [5.764, 4.244, 8.562], [7.621, 2.898, 10.1], [2.336, 4.32, 15.999], [8.265, 1.59, 6.498], [4.089, 8.248, 9.315], [1.427, 5.752, 11.47], [4.67, 3.014, 10.467], [7.62, 0.079, 10.21], [0.289, 7.352, 5.462], [3.415, 0.221, 6.323], [0.355, 4.672, 12.039], [6.22, 1.509, 11.904], [9.588, 9.929, 8.326], [1.917, 3.755, 17.498], [6.858, 5.066, 16.761], [0.741, 1.153, 13.013], [7.849, 1.303, 8.076], [10.303, 8.498, 8.376], [2.657, 5.803, 8.636], [1.548, 5.925, 9.835], [7.112, 9.356, 7.694], [8.732, 4.411, 6.489], [4.313, 8.902, 7.873], [8.168, 8.371, 5.461], [1.084, 1.77, 9.584], [9.89, 9.452, 12.196], [10.243, 8.085, 9.934], [4.19, 2.051, 8.012], [7.878, 3.098, 5.996], [1.149, 9.924, 18.917], [3.616, 8.681, 15.823], [0.713, 5.866, 20.864], [0.571, 8.449, 20.233], [0.715, 4.293, 24.538], [5.807, 1.679, 18.868], [4.216, 4.294, 24.538], [0.716, 9.542, 24.539], [9.468, 1.884, 22.529], [4.322, 0.686, 20.905], [4.455, 6.504, 17.284], [7.716, 9.541, 24.538], [7.906, 4.896, 18.618], [2.65, 7.498, 17.179], [5.906, 6.734, 20.343], [4.218, 9.542, 24.538], [2.323, 7.124, 20.372], [5.967, 9.859, 22.719], [5.965, 1.886, 22.529], [9.468, 9.859, 22.718], [7.785, 5.986, 20.901], [6.621, 10.424, 14.921], [0.566, 4.663, 18.849], [2.466, 8.392, 24.109], [4.213, 7.102, 24.476], [1.939, 6.164, 18.634], [9.467, 3.142, 24.111], [8.115, 3.192, 19.885], [4.217, 5.727, 23.008], [7.719, 4.293, 24.539], [7.719, 7.1, 24.479], [4.218, 1.852, 24.486], [9.321, 7.426, 20.508], [2.466, 4.611, 22.72], [9.468, 6.293, 18.842], [2.8, 8.553, 18.97], [9.467, 4.606, 22.716], [5.967, 3.142, 24.112], [9.467, 8.391, 24.11], [7.608, 0.788, 20.865], [0.717, 7.1, 24.483], [4.218, 0.48, 23.013], [2.461, 7.138, 22.525], [4.067, 6.069, 20.885], [0.717, 1.851, 24.484], [4.001, 2.336, 12.988], [5.968, 2.817, 20.404], [5.373, 9.708, 16.209], [2.468, 1.889, 22.531], [7.887, 8.695, 20.097], [9.464, 1.67, 20.26], [2.467, 3.144, 24.113], [0.793, 0.61, 20.891], [6.26, 9.768, 17.965], [2.494, 1.906, 20.48], [5.968, 4.61, 22.721], [5.968, 7.135, 22.527], [6.086, 10.144, 19.91], [6.031, 4.629, 19.557], [0.678, 3.037, 20.044], [3.883, 3.181, 19.959], [7.718, 0.477, 23.011], [0.716, 5.729, 23.009], [9.805, 0.392, 18.752], [6.811, 6.853, 18.445], [7.717, 1.85, 24.481], [0.718, 0.479, 23.012], [9.538, 4.083, 17.714], [7.719, 5.726, 23.009], [9.47, 7.135, 22.527], [5.967, 8.392, 24.109], [2.468, 9.863, 22.722], [4.15, 6.647, 13.879], [8.577, 8.813, 17.414], [5.108, 8.51, 20.27], [1.915, 3.18, 12.649], [5.993, 2.561, 14.658], [2.435, 1.002, 18.669], [9.803, 5.108, 14.425], [3.958, 2.494, 17.744], [0.997, 8.976, 17.116], [0.894, 7.214, 12.102], [6.94, 9.178, 12.682], [4.325, 0.948, 16.216], [2.04, 5.95, 15.869], [6.245, 6.76, 12.476], [2.805, 5.305, 12.18], [2.162, 0.128, 14.964], [1.446, 3.599, 14.837]]}, "structure_after_r2SCAN": {"cell_angstrom": [10.5, 10.5, 30.0], "elements": "Si O Si O O O O O O Si O O O O Si Si O Si O Si O O O O Si O Si Si O O Si O O Si Si Si O O O Si O Si O O O Si Si Si Si O O O O O O O O O O O Si Si O O Si O O Si O O O O Hf O O O O O O O O O O O Hf Hf Hf O Hf O O O O O Hf Hf O O Hf O Hf O O O Hf O O O O Hf Hf O O Hf O O O O Hf Hf O O Hf Hf O O Hf O O Hf O O O Hf Hf O O O Hf O Hf O Hf O Ba Ba O Gd Ba O Ba Gd O O Ba O O O O Ba O", "tags": "11101010110010101110000110000110000010011010110111100110111000100001110011112122211211121222111221212222121122212221211121121112211112211221222211111111111111111", "positions_angstrom": [[7.566, 5.882, 11.959], [0.039, 0.827, 10.417], [10.103, 7.985, 11.519], [9.895, 1.526, 6.389], [8.701, 1.368, 12.129], [2.95, 8.216, 5.667], [8.818, 7.089, 11.998], [3.954, 6.67, 9.092], [2.816, 8.809, 10.206], [10.17, 0.614, 11.971], [7.539, 0.433, 5.621], [5.524, 9.154, 5.592], [4.101, 4.125, 15.556], [8.316, 4.594, 8.033], [3.876, 9.507, 11.256], [4.426, 3.384, 8.915], [7.88, 4.688, 12.993], [7.274, 4.297, 9.25], [1.997, 2.535, 10.609], [0.412, 2.685, 6.932], [1.203, 8.597, 7.578], [1.874, 0.763, 8.556], [1.94, 2.366, 6.516], [7.422, 5.442, 10.381], [6.405, 6.769, 16.763], [10.326, 4.081, 6.367], [7.068, 9.426, 6.062], [8.041, 10.284, 8.662], [0.317, 2.795, 8.561], [3.903, 9.253, 12.815], [4.594, 1.872, 11.533], [9.375, 7.399, 7.612], [2.1, 6.208, 7.161], [9.219, 7.242, 5.995], [4.06, 9.236, 6.322], [2.875, 1.327, 7.366], [3.953, 0.566, 10.873], [3.12, 4.274, 8.586], [8.546, 5.795, 5.67], [7.578, 1.576, 10.964], [5.174, 8.768, 10.437], [1.636, 7.568, 6.388], [6.759, 7.964, 15.701], [5.764, 4.244, 8.562], [7.619, 2.897, 10.078], [2.551, 4.582, 15.822], [8.265, 1.59, 6.498], [4.093, 8.241, 9.303], [1.44, 5.825, 11.448], [4.66, 3.07, 10.479], [7.619, 0.074, 10.206], [0.289, 7.352, 5.462], [3.415, 0.221, 6.323], [0.354, 4.773, 12.03], [6.196, 1.513, 11.845], [9.588, 9.929, 8.326], [2.272, 4.054, 17.361], [7.249, 5.352, 16.502], [0.71, 1.202, 13.021], [7.849, 1.303, 8.076], [10.303, 8.498, 8.376], [2.657, 5.803, 8.636], [1.539, 5.966, 9.811], [7.112, 9.356, 7.694], [8.732, 4.411, 6.489], [4.313, 8.902, 7.873], [8.168, 8.371, 5.461], [1.083, 1.77, 9.58], [9.873, 9.48, 12.192], [10.222, 8.097, 9.932], [4.19, 2.051, 8.012], [7.878, 3.098, 5.996], [1.522, 10.204, 18.683], [3.982, 8.928, 15.663], [1.064, 6.135, 20.611], [0.925, 8.717, 19.978], [1.07, 4.564, 24.26], [6.188, 1.939, 18.638], [4.572, 4.565, 24.26], [1.071, 9.814, 24.26], [9.823, 2.155, 22.25], [4.659, 0.92, 20.65], [4.81, 6.745, 17.024], [8.071, 9.813, 24.259], [8.272, 5.188, 18.382], [2.98, 7.766, 16.973], [6.24, 6.974, 20.076], [4.573, 9.813, 24.26], [2.668, 7.409, 20.124], [6.322, 10.131, 22.44], [6.32, 2.158, 22.25], [9.823, 10.13, 22.439], [8.139, 6.274, 20.622], [6.938, 10.651, 14.705], [0.913, 4.957, 18.644], [2.821, 8.663, 23.831], [4.568, 7.373, 24.198], [2.298, 6.44, 18.421], [9.822, 3.414, 23.832], [8.51, 3.475, 19.611], [4.572, 5.998, 22.73], [8.074, 4.564, 24.26], [8.074, 7.372, 24.2], [4.573, 2.124, 24.207], [9.673, 7.723, 20.246], [2.821, 4.882, 22.442], [9.835, 6.581, 18.6], [3.159, 8.832, 18.74], [9.822, 4.878, 22.438], [6.322, 3.413, 23.833], [9.822, 8.662, 23.831], [7.977, 1.085, 20.608], [1.072, 7.372, 24.204], [4.573, 0.751, 22.734], [2.816, 7.409, 22.246], [4.41, 6.345, 20.622], [1.072, 2.123, 24.206], [3.977, 2.269, 12.955], [6.363, 3.08, 20.156], [5.721, 9.966, 16.017], [2.824, 2.161, 22.252], [8.287, 9.018, 19.813], [9.846, 1.956, 20.002], [2.822, 3.415, 23.835], [1.17, 0.872, 20.624], [6.663, 10.054, 17.731], [2.866, 2.177, 20.218], [6.323, 4.881, 22.442], [6.323, 7.406, 22.248], [6.476, 10.408, 19.663], [6.399, 4.878, 19.281], [1.025, 3.302, 19.802], [4.283, 3.428, 19.76], [8.073, 0.748, 22.733], [1.071, 6.0, 22.73], [10.195, 0.686, 18.493], [7.168, 7.117, 18.199], [8.072, 2.122, 24.202], [1.073, 0.75, 22.733], [9.907, 4.412, 17.432], [8.074, 5.997, 22.731], [9.825, 7.406, 22.248], [6.322, 8.663, 23.83], [2.823, 10.134, 22.443], [4.212, 6.736, 13.744], [8.963, 9.162, 17.139], [5.512, 8.759, 19.957], [1.895, 3.257, 12.633], [6.262, 2.772, 14.339], [2.8, 1.279, 18.418], [9.805, 5.224, 14.556], [4.338, 2.792, 17.484], [1.352, 9.228, 16.897], [0.963, 7.306, 12.074], [6.997, 9.176, 12.614], [4.697, 1.192, 16.012], [2.293, 6.221, 15.704], [6.317, 6.754, 12.442], [2.833, 5.359, 12.114], [2.533, 0.308, 14.717], [1.517, 3.845, 14.802]]}, "run_times": ["melt and quench of 2 cells with the learned potential PET-MAD, 64 runs (161 atoms): 1,948 to 7,378 s each on 4 vCPUs (AMD EPYC, Intel Xeon).", "r²SCAN relaxation in VASP, 126 runs (161 atoms): 1,208 to 7,001 s each on 16 vCPUs (AMD EPYC, Intel Xeon).", "HSE06 single point in VASP, 4 runs (161 atoms): 1,937 to 2,268 s each on 16 vCPUs (AMD EPYC)."]}